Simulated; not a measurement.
{"formula": "YScMg2Pd4", "space_group": "R-3m", "property": "plasma frequency and Fermi velocity", "method": {"name": "r²SCAN", "program": "The DFT code and BoltzTraP2 26.3.1", "known_error": "In our tests on 28 metals, its plasma frequencies missed the measured ones by 13% in the median and were mostly too high, most of all in the magnets Fe and FeSn, at 1.7 and 2.6 times the measured."}, "notes": ["BoltzTraP2 interpolated the bands from 1030 irreducible k-points. The sums over the Fermi surface are at 300 K, without spin–orbit coupling. The plasma frequency is Drude's, unscreened. All electrons are taken to have one mean free path λ, which isn't calculated. Correlations that make electrons heavier are left out."], "values": {"plasma_frequency_eV": 5.92, "rms_fermi_velocity_1e5_m_per_s": 6.86, "resistivity_times_mean_free_path_1e-16_ohm_m2": 9.92, "lowest_plasma_frequency_eV": 5.66, "highest_plasma_frequency_eV": 6.05, "resistivity_times_mean_free_path_along_best_axis_1e-16_ohm_m2": 9.52, "resistivity_times_mean_free_path_along_worst_axis_1e-16_ohm_m2": 10.8}, "structure": {"cell": {"a": 4.631, "c": 23.171}, "sites": [["Y", "3a", 0, 0, 0], ["Sc", "3b", 0, 0, 0.5], ["Mg", "6c", 0, 0, 0.2471], ["Pd", "6c", 0, 0, 0.1275], ["Pd", "6c", 0, 0, 0.382]], "relaxed_in": "r²SCAN", "starting_structure": "a calculated one from the Alexandria database"}, "ground_state": {"method": "r²SCAN", "program": "dft", "energy_above_hull_meV_per_atom": 20, "magnetic_order": "none"}, "notes_on_the_results": {"notes": ["The plasma frequency is 6.05 eV in the ab plane and 5.66 along c, with a root mean square of 5.92. On their own k-mesh, these sums have 0.51 states per eV and atom at the Fermi level.", "The resistivity times λ is 9.52 × 10⁻¹⁶ Ω m² in the ab plane and 10.8 along c, with a harmonic mean of 9.92."]}, "run_times": {"this_property": ["r²SCAN single point with band energies, 2 runs (8 atoms, 338 k-points): 15 s (bands at 58 k-points) and 23 s (bands at 144 k-points) on 4 vCPUs (AMD EPYC).", "r²SCAN single point with band energies, 5 runs (8 atoms, 338 k-points): from 13 s (bands at 320 k-points) to 19 s (bands at 1,030 k-points) on 16 vCPUs (AMD EPYC), summing to 79 s.", "BoltzTraP2, band interpolation and Boltzmann transport, 4 runs (8 atoms, 4 bands): from 6 s (58 irreducible k-points) to 12 s (1,030 irreducible k-points) on 4 vCPUs (AMD EPYC), summing to 34 s.", "Together these used 26 vCPU-minutes."]}}